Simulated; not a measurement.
{"formula": "C19H17NO3", "space_group": "P-1", "property": "electric field gradients and quadrupole couplings", "method": {"name": "r²SCAN+rVV10", "program": "dft", "known_error": "In our tests on 74 crystals, 83 quadrupole couplings of various elements lay typically 10% from the measured ones, and within 25% four times in five, though small ones can be far off."}, "notes": ["The gradients are for atoms at rest. Vzz is the tensor's principal value of largest size. A coupling is the size of eQVzz/h, for the isotope's tabulated quadrupole moment Q (Stone, IAEA, INDC(NDS)-0833, 2021). A site's number counts its element's sites in the structure's order.", "Our tests had no ²H, and no ¹⁴N in a molecule. Where water or a CH₃, NH₃ or NH₄ group turns, a measured coupling is an average, and can be far smaller.", "The remaining notes are on the crystal's structure and ground state.", "In a crystal of molecules, the gap in r²SCAN+rVV10 was typically 35 to 45% narrower than by G₀W₀ in our tests."], "caution": "Some of these results are doubtful; see the notes after them.", "values": {"sites": {"C1": {"Vzz_1e21_V_per_m2": 2.75, "asymmetry": 0.41}, "C2": {"Vzz_1e21_V_per_m2": 1.71, "asymmetry": 0.7}, "C3": {"Vzz_1e21_V_per_m2": 2.67, "asymmetry": 0.13}, "C4": {"Vzz_1e21_V_per_m2": 2.81, "asymmetry": 0.22}, "C5": {"Vzz_1e21_V_per_m2": 3.48, "asymmetry": 0.42}, "C6": {"Vzz_1e21_V_per_m2": 2.51, "asymmetry": 0.6}, "C7": {"Vzz_1e21_V_per_m2": 2.97, "asymmetry": 0.19}, "C8": {"Vzz_1e21_V_per_m2": 2.67, "asymmetry": 0.13}, "C9": {"Vzz_1e21_V_per_m2": 2.76, "asymmetry": 0.34}, "C10": {"Vzz_1e21_V_per_m2": 2.82, "asymmetry": 0.22}, "C11": {"Vzz_1e21_V_per_m2": 2.68, "asymmetry": 0.34}, "C12": {"Vzz_1e21_V_per_m2": 3.05, "asymmetry": 0.23}, "C13": {"Vzz_1e21_V_per_m2": 3.68, "asymmetry": 0.89}, "C14": {"Vzz_1e21_V_per_m2": 2.8, "asymmetry": 0.23}, "C15": {"Vzz_1e21_V_per_m2": 3.05, "asymmetry": 0.2}, "C16": {"Vzz_1e21_V_per_m2": 2.84, "asymmetry": 0.37}, "C17": {"Vzz_1e21_V_per_m2": 0.68, "asymmetry": 0.8}, "C18": {"Vzz_1e21_V_per_m2": 3.12, "asymmetry": 0.19}, "C19": {"Vzz_1e21_V_per_m2": 5.4, "asymmetry": 0.14}, "H1": {"Vzz_1e21_V_per_m2": 2.65, "asymmetry": 0.07, "isotope": "2H", "quadrupole_coupling_size_MHz": 0.183, "highest_NQR_line_MHz": 0.14}, "H2": {"Vzz_1e21_V_per_m2": 2.87, "asymmetry": 0.07, "isotope": "2H", "quadrupole_coupling_size_MHz": 0.198, "highest_NQR_line_MHz": 0.152}, "H3": {"Vzz_1e21_V_per_m2": 3.06, "asymmetry": 0.21, "isotope": "2H", "quadrupole_coupling_size_MHz": 0.212, "highest_NQR_line_MHz": 0.17}, "H4": {"Vzz_1e21_V_per_m2": 2.65, "asymmetry": 0.07, "isotope": "2H", "quadrupole_coupling_size_MHz": 0.183, "highest_NQR_line_MHz": 0.141}, "H5": {"Vzz_1e21_V_per_m2": 2.83, "asymmetry": 0.07, "isotope": "2H", "quadrupole_coupling_size_MHz": 0.196, "highest_NQR_line_MHz": 0.15}, "H6": {"Vzz_1e21_V_per_m2": 2.88, "asymmetry": 0.07, "isotope": "2H", "quadrupole_coupling_size_MHz": 0.199, "highest_NQR_line_MHz": 0.153}, "H7": {"Vzz_1e21_V_per_m2": 2.81, "asymmetry": 0.08, "isotope": "2H", "quadrupole_coupling_size_MHz": 0.194, "highest_NQR_line_MHz": 0.15}, "H8": {"Vzz_1e21_V_per_m2": 2.82, "asymmetry": 0.08, "isotope": "2H", "quadrupole_coupling_size_MHz": 0.195, "highest_NQR_line_MHz": 0.15}, "H9": {"Vzz_1e21_V_per_m2": 2.81, "asymmetry": 0.02, "isotope": "2H", "quadrupole_coupling_size_MHz": 0.194, "highest_NQR_line_MHz": 0.147}, "H10": {"Vzz_1e21_V_per_m2": 2.91, "asymmetry": 0.05, "isotope": "2H", "quadrupole_coupling_size_MHz": 0.201, "highest_NQR_line_MHz": 0.154}, "H11": {"Vzz_1e21_V_per_m2": 2.73, "asymmetry": 0.03, "isotope": "2H", "quadrupole_coupling_size_MHz": 0.189, "highest_NQR_line_MHz": 0.143}, "H12": {"Vzz_1e21_V_per_m2": 2.92, "asymmetry": 0.05, "isotope": "2H", "quadrupole_coupling_size_MHz": 0.202, "highest_NQR_line_MHz": 0.154}, "H13": {"Vzz_1e21_V_per_m2": 2.81, "asymmetry": 0.03, "isotope": "2H", "quadrupole_coupling_size_MHz": 0.194, "highest_NQR_line_MHz": 0.147}, "H14": {"Vzz_1e21_V_per_m2": 2.79, "asymmetry": 0.06, "isotope": "2H", "quadrupole_coupling_size_MHz": 0.193, "highest_NQR_line_MHz": 0.147}, "H15": {"Vzz_1e21_V_per_m2": 2.87, "asymmetry": 0.06, "isotope": "2H", "quadrupole_coupling_size_MHz": 0.198, "highest_NQR_line_MHz": 0.152}, "H16": {"Vzz_1e21_V_per_m2": 2.68, "asymmetry": 0.08, "isotope": "2H", "quadrupole_coupling_size_MHz": 0.185, "highest_NQR_line_MHz": 0.142}, "H17": {"Vzz_1e21_V_per_m2": 2.7, "asymmetry": 0.07, "isotope": "2H", "quadrupole_coupling_size_MHz": 0.187, "highest_NQR_line_MHz": 0.144}, "O1": {"Vzz_1e21_V_per_m2": -14.8, "asymmetry": 0.2, "isotope": "17O", "quadrupole_coupling_size_MHz": 9.18, "highest_NQR_line_MHz": 2.73}, "O2": {"Vzz_1e21_V_per_m2": -14.3, "asymmetry": 0.08, "isotope": "17O", "quadrupole_coupling_size_MHz": 8.83, "highest_NQR_line_MHz": 2.64}, "O3": {"Vzz_1e21_V_per_m2": 14.6, "asymmetry": 0.3, "isotope": "17O", "quadrupole_coupling_size_MHz": 9.04, "highest_NQR_line_MHz": 2.67}, "N": {"Vzz_1e21_V_per_m2": -7.8, "asymmetry": 0.4, "Vzz_axis": "at 87° to the line to its nearest atom, an H", "isotope": "14N", "quadrupole_coupling_size_MHz": 3.86, "highest_NQR_line_MHz": 3.27}}}, "structure": {"cell": {"a": 8.971, "b": 8.583, "c": 10.387, "alpha": 109.26, "beta": 92.33, "gamma": 102.87}, "sites": [["C", "2i", 0.0192, 0.2368, 0.0695], ["C", "2i", 0.0252, 0.6874, 0.2635], ["C", "2i", 0.0372, 0.2712, 0.8437], ["C", "2i", 0.0463, 0.7259, 0.0403], ["C", "2i", 0.0685, 0.3181, 0.6211], ["C", "2i", 0.1081, 0.1726, 0.3886], ["C", "2i", 0.1571, 0.1942, 0.0644], ["C", "2i", 0.1684, 0.6467, 0.2605], ["C", "2i", 0.1796, 0.2237, 0.8413], ["C", "2i", 0.1885, 0.6855, 0.0378], ["C", "2i", 0.2339, 0.6008, 0.3654], ["C", "2i", 0.2366, 0.186, 0.9484], ["C", "2i", 0.25, 0.1153, 0.4193], ["C", "2i", 0.2519, 0.6472, 0.1449], ["C", "2i", 0.3728, 0.5597, 0.3572], ["C", "2i", 0.397, 0.6064, 0.1422], ["C", "2i", 0.3937, 0.8482, 0.7305], ["C", "2i", 0.4568, 0.5637, 0.2453], ["C", "2i", 0.4924, 0.0804, 0.3505], ["H", "2i", 0.0405, 0.0753, 0.2954], ["H", "2i", 0.0443, 0.7568, 0.8428], ["H", "2i", 0.0837, 0.899, 0.51], ["H", "2i", 0.1458, 0.2909, 0.3677], ["H", "2i", 0.1729, 0.598, 0.4531], ["H", "2i", 0.2081, 0.1662, 0.1477], ["H", "2i", 0.2427, 0.2175, 0.7536], ["H", "2i", 0.2497, 0.6804, 0.9488], ["H", "2i", 0.29, 0.8936, 0.7247], ["H", "2i", 0.3452, 0.1501, 0.9454], ["H", "2i", 0.3606, 0.7092, 0.6898], ["H", "2i", 0.4191, 0.5236, 0.4381], ["H", "2i", 0.4406, 0.8905, 0.8387], ["H", "2i", 0.4319, 0.4664, 0.7569], ["H", "2i", 0.4591, 0.6095, 0.0553], ["H", "2i", 0.4579, 0.9413, 0.3117], ["H", "2i", 0.4642, 0.8761, 0.541], ["O", "2i", 0.1897, 0.4275, 0.6377], ["O", "2i", 0.2645, 0.0508, 0.5056], ["O", "2i", 0.3547, 0.1412, 0.3374], ["N", "2i", 0.0143, 0.1929, 0.4989]], "relaxed_in": "r²SCAN+rVV10", "starting_structure": "a measured one from the Crystallography Open Database"}, "ground_state": {"method": "r²SCAN+rVV10", "program": "dft", "energy_above_hull_meV_per_atom": 164, "magnetic_order": "none"}, "notes_on_the_results": {"notes": ["By Löwdin's projections, N's p orbital along the axis of Vzz holds 1.62 electrons, and the two across it 1.23 each on average. These counts move charge from anions to cations, so they compare only between sites with like neighbours, and to about 0.03 electron. In our tests such counts followed large changes of a gradient, but not always those of about 10%.", "Where the asymmetry is near 1, Vzz's sign and axis say little.", "The remaining notes are on the crystal's structure and ground state.", "Its volume ends 5% smaller and its cell's b ends 7% shorter than in the measured structure from which it began. The calculation leaves out thermal and zero-point expansion."]}, "run_times": {"this_property": ["r²SCAN+rVV10 single point with electric field gradients (80 atoms, 72 k-points): 50 s on 16 vCPUs (Intel Xeon).", "r²SCAN+rVV10 single point (80 atoms, 72 k-points): 65 s on 16 vCPUs (AMD EPYC).", "Together these used 31 vCPU-minutes."]}}